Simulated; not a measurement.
{"material": "amorphous SiO₂/largely crystalline HfO₂ with an oxide layer of 75% Gd and 25% Ca", "family": "dipole layers between amorphous silica and largely crystalline hafnia", "design": {"dopant": "Gd", "codopant": "Ca", "share": 25}, "added_cations_1e14_per_cm2": {"Ca": 1.81, "Gd": 5.44}, "method": "Learned potentials made this structure. NEP89 quenched the two films, and PET-MAD relaxed them, and then, with every mass set to 25 u, melted the middle of the stack at 5000 K, held it at 3200 K for 4.5 ps, cooled it to 1400 K in 9 ps and then to 100 K, and relaxed it. r²SCAN in VASP at 420 eV (PAW, Γ point, dipole correction) then relaxed it for up to 12 steps, towards 0.12 eV/Å. Atoms tagged 0 stayed where the potentials put them, and those tagged 2 moved as one body. A threshold shift is the vacuum step of a blank, which is the same stack with a layer of HfO₂, less this stack's. The learned potential is poor for open 4f shells, so it melted Y in place of Gd, and only the DFT relaxation tells the two apart. There Gd is trivalent, with its 4f electrons held in the core, so their levels are left out of the gap. Our DFT code has no PAW file of Eu, Gd or Yb with 4f in the core, so VASP calculated these cells. The undoped ones are our DFT code's.", "check_against_measurements": "This method missed its check: for six elements, differences between mean shifts were 0.32 V off, where 0.25 was allowed and predicting no change gives 0.44. That supports a large change's direction, and not its size. The other quantities are unchecked. No measured shift was compared for Ca. Measured with Gd alone, in other stacks: about −0.35 V from a cap of unknown dose, though +0.11 V without the gate's silicon overlayer (Caraveo-Frescas et al., Applied Physics Letters, 2012).", "limits": "There is no silicon channel, gate metal or fixed charge, and the layer was put at the interface by hand. The potentials have no explicit long-range electrostatics. PET-MAD's energies favour large dipoles more than r²SCAN's do, so it probably exaggerates differences between layers. The slab's free faces can set its gap. The melt's height is fixed by an assumed volume for each oxide, which the added thickness mostly repeats.", "note": "This is one small glass. Its step scatters from glass to glass by 0.6 to 1.2 V, depending on the layer, so only the mean of many is a prediction. A state's shares are of its weight inside VASP's PAW spheres, and another division would give other shares.", "zero_of_the_shifts": "The blank only adds HfO₂ to HfO₂, which should shift nothing, yet its vacuum step lies 0.26 ± 0.05 V from that of the stack with no layer, for an unknown cause. So the zero of these shifts is unsure by about that much, and those from the blank were mostly more negative than the measured ones.", "threshold_shift_of_all_cells_V": {"mean": -0.67, "standard_error": 0.079, "cells": 127, "mean_from_the_stack_with_no_layer": -0.409}, "r2SCAN": {"vacuum_step_hafnia_less_silica_eV": -0.178, "slab_gap_eV": 4.076, "highest_filled_state_shares": {"Si": 0.0, "O": 0.88, "Hf": 0.04, "Gd": 0.07, "Ca": 0.01}, "lowest_empty_state_shares": {"Si": 0.43, "O": 0.51, "Hf": 0.0, "Gd": 0.05, "Ca": 0.01}, "threshold_shift_V": -1.063, "largest_force_left_eV_per_angstrom": 0.104, "dopants": {"Ca": {"effective_coordination_number": 4.59, "oxygen_bond_angstrom": 2.319, "share_of_its_oxygens_on_Si": 0.33, "share_of_its_oxygens_on_Hf": 0.56}, "Gd": {"effective_coordination_number": 5.42, "oxygen_bond_angstrom": 2.296, "share_of_its_oxygens_on_Si": 0.4, "share_of_its_oxygens_on_Hf": 0.6}}, "Si_O_Si_bridges": 43, "oxygens_on_one_Si": 10, "O_O_bonds": 0}, "structure_from_the_learned_potentials": {"cell_angstrom": [10.5, 10.5, 29.0], "elements": "Si Si O O O O Si Si O Si Si Si O O Si O O O O O Si Si Si O Si Si O O Si Si O Si O O O O O Si Si O O O O O O O O O O O Si O Si O O O Si O O O Si O O O O O O O O Si Si O O O O O Hf Hf Hf O O O Hf O O O O O Hf O Hf O Hf O O O O Hf O O Hf O Hf Hf Hf O O Hf Hf O Hf O O O O O Hf O O O O O Hf Hf Hf O Hf O Hf O O O O O O Hf O O O O O Hf O Hf O O O O O Gd O Gd O O Ca Gd O O O Ca Gd Gd Gd", "tags": "1110111010001000001010101001111100010000111001100100101001011110011001011121111112121222212121211222122211121122221211122121211222111122222211211111111111111111111", "positions_angstrom": [[3.161, 0.792, 11.289], [7.996, 1.183, 9.145], [2.372, 5.814, 9.583], [2.651, 1.291, 7.174], [3.574, 4.373, 14.999], [0.244, 2.372, 11.794], [10.176, 8.68, 12.908], [8.625, 1.405, 6.065], [7.064, 9.439, 12.251], [2.862, 2.906, 7.105], [1.826, 6.92, 8.458], [10.411, 3.842, 6.015], [5.691, 5.86, 15.779], [6.499, 3.457, 7.338], [7.624, 4.631, 7.382], [4.256, 3.054, 6.183], [7.015, 5.874, 6.558], [8.949, 10.359, 5.642], [3.195, 9.559, 11.323], [7.37, 8.236, 5.517], [9.756, 1.068, 11.927], [3.783, 0.12, 7.212], [3.335, 4.479, 9.884], [3.461, 9.398, 6.181], [7.712, 8.08, 11.643], [7.291, 8.768, 8.723], [8.755, 1.414, 7.708], [7.138, 4.231, 11.477], [1.944, 4.184, 15.218], [6.686, 4.097, 9.925], [3.406, 1.002, 17.844], [4.622, 5.526, 14.576], [2.096, 7.242, 5.312], [6.136, 8.044, 7.833], [7.091, 1.838, 5.579], [3.418, 4.303, 17.984], [9.135, 4.276, 6.928], [0.604, 6.722, 5.799], [6.324, 7.329, 6.369], [3.176, 3.6, 8.563], [2.53, 1.537, 12.593], [0.085, 10.21, 12.367], [7.035, 2.442, 9.691], [7.843, 4.937, 8.946], [9.776, 2.42, 5.433], [7.356, 7.945, 10.071], [1.636, 8.367, 9.269], [1.421, 3.504, 6.598], [3.222, 7.095, 7.634], [1.666, 2.827, 16.119], [3.409, 7.758, 6.156], [8.639, 8.682, 7.764], [6.947, 5.214, 12.792], [4.869, 7.239, 5.647], [4.61, 1.336, 11.005], [10.0, 7.893, 5.534], [8.78, 8.806, 6.115], [7.908, 4.735, 13.954], [7.026, 10.352, 8.971], [7.109, 6.771, 12.372], [1.692, 2.947, 12.315], [5.374, 5.027, 13.232], [2.598, 3.778, 11.189], [5.224, 0.85, 6.987], [3.758, 9.966, 8.673], [1.443, 3.793, 13.665], [5.051, 4.538, 9.945], [0.204, 5.249, 5.178], [0.657, 6.54, 7.416], [2.569, 9.618, 9.737], [5.748, 2.313, 6.466], [8.959, 0.917, 10.449], [6.214, 2.524, 20.154], [9.013, 2.641, 19.983], [7.919, 2.563, 23.816], [0.75, 9.612, 16.002], [7.724, 6.39, 18.608], [4.89, 4.246, 19.533], [4.792, 7.831, 19.675], [3.59, 9.384, 15.804], [8.482, 4.464, 18.378], [2.669, 6.067, 23.81], [10.345, 7.778, 19.699], [10.36, 2.566, 23.759], [6.079, 0.882, 17.994], [7.921, 6.061, 23.811], [2.662, 9.566, 23.814], [10.314, 7.818, 21.802], [9.065, 7.815, 23.389], [8.626, 8.28, 18.775], [6.478, 9.562, 22.289], [1.042, 2.556, 20.136], [9.066, 0.812, 23.391], [1.095, 6.112, 20.132], [7.591, 4.309, 22.0], [8.547, 10.17, 16.409], [0.864, 7.548, 17.946], [3.812, 0.814, 23.389], [5.064, 0.813, 21.804], [7.594, 0.81, 22.003], [2.216, 2.647, 18.307], [5.065, 7.812, 21.802], [3.812, 7.816, 23.386], [3.815, 4.315, 23.391], [10.2, 0.955, 19.762], [6.182, 9.554, 20.058], [3.706, 2.56, 19.807], [1.229, 6.068, 22.283], [7.314, 9.658, 17.914], [6.127, 3.961, 17.942], [6.479, 6.062, 22.288], [7.592, 7.814, 22.001], [5.064, 4.313, 21.806], [10.316, 0.814, 21.803], [0.685, 9.603, 20.079], [10.361, 6.067, 23.756], [2.228, 5.922, 18.358], [8.488, 0.532, 18.878], [3.726, 6.043, 19.799], [2.342, 7.818, 21.995], [2.344, 0.817, 21.998], [3.653, 9.498, 19.561], [6.478, 2.56, 22.289], [7.557, 2.497, 18.523], [1.226, 9.567, 22.284], [8.526, 6.47, 16.68], [4.755, 0.765, 19.593], [10.356, 9.567, 23.759], [1.229, 2.566, 22.286], [2.667, 2.566, 23.815], [0.881, 4.333, 18.272], [6.112, 7.745, 18.061], [6.267, 6.029, 20.079], [9.091, 6.174, 20.064], [5.103, 9.562, 23.757], [9.066, 4.311, 23.387], [5.109, 2.562, 23.763], [5.111, 6.066, 23.762], [7.914, 9.563, 23.822], [2.343, 4.316, 22.0], [3.528, 7.509, 17.736], [10.042, 4.362, 19.726], [10.315, 4.312, 21.801], [4.846, 7.825, 16.247], [4.004, 7.043, 14.46], [0.739, 1.067, 18.029], [2.017, 0.649, 10.065], [8.606, 1.229, 13.059], [8.403, 2.481, 16.62], [10.192, 1.078, 16.154], [5.869, 0.928, 13.997], [7.5, 10.017, 14.483], [9.149, 8.622, 14.168], [1.355, 5.58, 15.831], [2.871, 8.832, 13.679], [7.643, 4.545, 16.061], [6.177, 9.311, 16.087], [9.344, 8.03, 11.668], [0.939, 7.889, 13.496], [4.772, 0.865, 15.989], [6.487, 1.188, 12.025], [10.421, 7.516, 15.762], [2.221, 9.565, 17.616]]}, "structure_after_r2SCAN": {"cell_angstrom": [10.5, 10.5, 29.0], "elements": "Si Si O O O O Si Si O Si Si Si O O Si O O O O O Si Si Si O Si Si O O Si Si O Si O O O O O Si Si O O O O O O O O O O O Si O Si O O O Si O O O Si O O O O O O O O Si Si O O O O O Hf Hf Hf O O O Hf O O O O O Hf O Hf O Hf O O O O Hf O O Hf O Hf Hf Hf O O Hf Hf O Hf O O O O O Hf O O O O O Hf Hf Hf O Hf O Hf O O O O O O Hf O O O O O Hf O Hf O O O O O Gd O Gd O O Ca Gd O O O Ca Gd Gd Gd", "tags": "1110111010001000001010101001111100010000111001100100101001011110011001011121111112121222212121211222122211121122221211122121211222111122222211211111111111111111111", "positions_angstrom": [[3.206, 0.834, 11.24], [7.987, 1.196, 9.124], [2.379, 5.818, 9.562], [2.651, 1.291, 7.174], [3.676, 4.702, 14.814], [0.37, 2.463, 11.644], [10.342, 8.745, 12.677], [8.625, 1.405, 6.065], [7.223, 9.535, 12.161], [2.862, 2.906, 7.105], [1.826, 6.92, 8.458], [10.411, 3.842, 6.015], [5.85, 6.137, 15.619], [6.499, 3.457, 7.338], [7.624, 4.631, 7.382], [4.256, 3.054, 6.183], [7.015, 5.874, 6.558], [8.949, 10.359, 5.642], [3.25, 9.615, 11.308], [7.37, 8.236, 5.517], [9.892, 1.162, 11.807], [3.783, 0.12, 7.212], [3.385, 4.519, 9.847], [3.461, 9.398, 6.181], [7.843, 8.155, 11.575], [7.291, 8.768, 8.723], [8.755, 1.414, 7.708], [7.141, 4.244, 11.427], [2.081, 4.414, 15.058], [6.687, 4.115, 9.892], [3.713, 1.305, 17.711], [4.739, 5.855, 14.438], [2.096, 7.242, 5.312], [6.136, 8.044, 7.833], [7.091, 1.838, 5.579], [3.713, 4.594, 17.823], [9.135, 4.276, 6.928], [0.604, 6.722, 5.799], [6.324, 7.329, 6.369], [3.176, 3.6, 8.563], [2.586, 1.582, 12.562], [0.227, 10.294, 12.17], [7.022, 2.46, 9.632], [7.843, 4.937, 8.946], [9.776, 2.42, 5.433], [7.342, 7.934, 10.052], [1.652, 8.377, 9.264], [1.421, 3.504, 6.598], [3.222, 7.095, 7.634], [1.932, 3.08, 16.005], [3.409, 7.758, 6.156], [8.639, 8.682, 7.764], [7.051, 5.29, 12.704], [4.869, 7.239, 5.647], [4.644, 1.398, 10.943], [10.0, 7.893, 5.534], [8.78, 8.806, 6.115], [8.011, 4.715, 13.812], [7.026, 10.352, 8.971], [7.36, 6.83, 12.337], [1.788, 3.016, 12.249], [5.465, 5.289, 13.105], [2.726, 3.82, 11.169], [5.224, 0.85, 6.987], [3.758, 9.966, 8.673], [1.517, 3.869, 13.577], [5.08, 4.594, 9.865], [0.204, 5.249, 5.178], [0.657, 6.54, 7.416], [2.582, 9.627, 9.752], [5.748, 2.313, 6.466], [8.994, 1.001, 10.393], [6.547, 2.811, 19.96], [9.366, 2.905, 19.765], [8.273, 2.845, 23.585], [1.162, 9.867, 15.6], [8.04, 6.679, 18.443], [5.208, 4.515, 19.339], [5.114, 8.105, 19.488], [3.926, 9.705, 15.744], [8.741, 4.733, 18.228], [3.023, 6.35, 23.579], [10.666, 8.057, 19.495], [10.714, 2.848, 23.528], [6.406, 1.151, 17.841], [8.275, 6.344, 23.58], [3.016, 9.849, 23.582], [10.668, 8.1, 21.571], [9.419, 8.097, 23.158], [8.947, 8.547, 18.593], [6.832, 9.845, 22.058], [1.378, 2.806, 19.915], [9.42, 1.094, 23.16], [1.429, 6.42, 19.939], [7.946, 4.591, 21.768], [8.942, 10.333, 16.275], [1.16, 7.81, 17.741], [4.166, 1.096, 23.158], [5.419, 1.095, 21.573], [7.948, 1.092, 21.772], [2.528, 2.935, 18.137], [5.419, 8.094, 21.571], [4.167, 8.098, 23.155], [4.169, 4.597, 23.16], [10.532, 1.225, 19.545], [6.535, 9.824, 19.843], [4.037, 2.853, 19.627], [1.583, 6.35, 22.052], [7.632, 9.918, 17.778], [6.386, 4.139, 17.73], [6.833, 6.344, 22.057], [7.947, 8.096, 21.77], [5.419, 4.595, 21.575], [10.67, 1.096, 21.572], [1.021, 9.878, 19.833], [10.716, 6.349, 23.525], [2.56, 6.214, 18.228], [8.803, 0.796, 18.715], [4.059, 6.324, 19.631], [2.697, 8.1, 21.764], [2.698, 1.099, 21.766], [4.014, 9.783, 19.376], [6.832, 2.842, 22.058], [7.88, 2.736, 18.362], [1.58, 9.849, 22.053], [8.727, 6.726, 16.497], [5.076, 1.058, 19.412], [10.711, 9.849, 23.527], [1.583, 2.848, 22.055], [3.022, 2.849, 23.584], [1.201, 4.636, 18.104], [6.419, 8.001, 17.89], [6.596, 6.285, 19.87], [9.437, 6.452, 19.849], [5.458, 9.845, 23.525], [9.42, 4.593, 23.155], [5.464, 2.845, 23.532], [5.465, 6.349, 23.531], [8.268, 9.845, 23.59], [2.698, 4.598, 21.768], [3.825, 7.779, 17.581], [10.341, 4.641, 19.52], [10.669, 4.594, 21.57], [5.133, 8.12, 16.109], [4.153, 7.383, 14.37], [1.044, 1.31, 17.801], [2.038, 0.675, 10.038], [8.818, 1.352, 12.995], [8.686, 2.697, 16.462], [10.501, 1.368, 15.898], [6.068, 1.136, 13.883], [7.795, 10.229, 14.373], [9.315, 8.701, 13.94], [1.403, 5.788, 15.573], [2.802, 9.232, 13.824], [7.82, 4.765, 15.94], [6.481, 9.594, 15.995], [9.471, 8.153, 11.434], [1.108, 7.965, 13.239], [5.084, 1.169, 15.884], [6.593, 1.266, 11.898], [10.622, 7.717, 15.586], [2.486, 9.858, 17.47]]}, "run_times": ["melt and quench of 2 cells with the learned potential PET-MAD, 64 runs (163 atoms): 2,271 to 5,568 s each on 4 vCPUs (AMD EPYC, Intel Xeon).", "r²SCAN relaxation in VASP, 127 runs (163 atoms): 936 to 10,244 s each on 16 vCPUs (AMD EPYC, Intel Xeon).", "HSE06 single point in VASP, 4 runs (163 atoms): 1,462 to 2,427 s each on 16 vCPUs (AMD EPYC, Intel Xeon)."]}